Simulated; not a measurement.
{"formula": "Ni6RuPt", "space_group": "P4/mmm", "property": "band gap", "method": {"name": "HSE06, without phonons or spin–orbit coupling", "program": "dft", "known_error": "In our tests HSE06 closed several narrow gaps, of up to 0.3 eV, and an optical one of 0.75 eV. A zero can also be false where the real crystal has a lower symmetry."}, "notes": ["The remaining notes are on the crystal's structure and ground state.", "The magnetic orders were compared without spin–orbit coupling, which is strong on Ru, and can change which is lowest.", "r²SCAN can give a metal moments that are too large, or that the real one lacks, and can choose the wrong order."], "values": {"band_gap_eV": 0.0}, "structure": {"cell": {"a": 3.619, "c": 7.19}, "sites": [["Ni", "1a", 0, 0, 0], ["Ni", "1b", 0, 0, 0.5], ["Ni", "4i", 0, 0.5, 0.2451], ["Ru", "1c", 0.5, 0.5, 0], ["Pt", "1d", 0.5, 0.5, 0.5]], "relaxed_in": "r²SCAN", "starting_structure": "a calculated one from the Alexandria database"}, "ground_state": {"method": "r²SCAN", "program": "dft", "energy_above_hull_meV_per_atom": 57, "band_gap_eV": 0.0, "band_gap_with_spin_orbit_eV": 0.0, "magnetic_order": "ferromagnetic"}, "notes_on_the_results": {"notes": ["Neither spin has a gap at the Fermi level in HSE06."]}, "run_times": {"this_property": ["HSE06 single point with band energies (8 atoms, 144 k-points, bands at 8 k-points, spin-polarised): 9.2 min on 16 vCPUs (AMD EPYC).", "HSE06 single point (8 atoms, 144 k-points, spin-polarised): 93 s on 16 vCPUs (AMD EPYC).", "Together these used 2.9 vCPU-hours."]}}